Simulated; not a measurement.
{"film": "RhAl", "face": "RhAl(110)", "precursor": "RhCp(CO)2", "co_reactants": ["Al(CH3CH(CH2)CH3)3"], "abbreviations": {"CH3CH(CH2)CH3": "isobutyl, C4H9", "CpH": "cyclopentadiene, C5H6", "Cp": "cyclopentadienyl, C5H5"}, "about": "A calculated cycle of thermal atomic layer deposition (ALD), in growth on one face of the film itself, so it says nothing of nucleation on another material. Its values are calculated, and use a measurement only where they say so. The precursor and the process may never have been tried, and volatility wasn't calculated. * marks an adsorbed species, (g) a gas and (s) a solid. Formulas show which atoms are joined, and no multiple bonds.", "caveat": "In rev-vdW-DF2's tests of this slab with Cl, CO and an adatom, a finer k-mesh than the energies' moved an energy of adsorption by up to 0.04 eV (2.3%), a wider cell (where the site was the same) by 0.009 eV (0.5%), and more held layers by 0.06 eV (3.7%), where the percentages are of those energies' mean size.", "series": ["Thermal ALD on RhAl(110) with Al(CH3CH(CH2)CH3)3, in which the metal's precursor changes", "Thermal ALD on RhAl(110) from RhCp(CO)2, in which the co-reactant changes", "Thermal ALD from RhCp(CO)2 and Al(CH3CH(CH2)CH3)3, in which the film or its face changes"], "conditions": "RhCp(CO)2 at 10 Pa for 2 s, then Al(CH3CH(CH2)CH3)3 at 100 Pa for 10 s, each followed by 5 s in vacuum.", "method": {"slab": "The slab was cut from the crystal at rev-vdW-DF2's lattice (a = 2.990 Å), and is 6.4 Å thick, with its lowest 50% of atoms held and Al and Rh outermost. In rev-vdW-DF2 it had the lowest surface energy of 8 endings of 5 low-index faces that aren't polar, each in its smallest cell, at chemical potentials midway between those of the film's equilibria with its two neighbouring solids.", "dft": "Plane-wave PAW DFT in our DFT code. Each adsorbed fragment and each step was calculated alone on a slab about 11 to 14 Å wide. Learned potentials proposed poses and paths, and rev-vdW-DF2 gave the structures and the adsorbates' harmonic vibrations. r²SCAN+rVV10, optB88-vdW and RPBE are single points on those. optB88-vdW is close kin to rev-vdW-DF2, so their agreement shows little. RPBE has no dispersion, and can leave a molecule unbound on those structures, which acts as a false barrier to its landing, so its kinetics means little for bulky precursors.", "network": "The steps were listed by rule: the loss of each ligand, the scissions of small fragments, chosen transfers of H and of ligands, and the ways to volatile products. A step outside that list may be faster. A metal complex or silane that any of our cycles doses is taken only in the pose in which it lands, even where a step makes it on the face. Some have a form that is lower by 0.2 to about 2 eV, so such a step can be far too slow. A larger ligand breaks down only by the one or two routes that a rough search with the learned potential PET-MAD found easiest, and takes H in one order. That choice matters: for one Ru precursor, adding other cycles' carbon fragments cut the growth 7 to 600 times, and the precursor's own deposition thousands of times. The co-reactant by itself runs on all this cycle's steps, which depend on the precursor's ligands, so its own deposit, and whether growth counts as self-limited, can differ greatly between cycles on one face.", "rates": "Harmonic transition-state theory, on the adsorbates' own modes less a saddle's lowest, with those under 50 cm⁻¹ raised to that, and ideal gases with their full entropy. There's no tunnelling, and equivalent paths count once. Diffusion and a molecule's landing in its adsorbed state are assumed to have no barrier. An atom joins or leaves a solid, with no barrier, as a bare adatom. On a flat face a lone one usually lies well above the solid, so the last ligand may leave more easily at a real step or island. A metal atom can also do so with one of the face's O, as at a kink, and in a further run with one halogen. Either can give etching, which may or may not be real. Where DFT's layers of a compound film's own elements, or of Al or Zn, gather into islands, atoms also pass straight between those and the solids, which can speed etching as well as growth, though a step's values are a lone adatom's. Other atoms first have to leave theirs.", "simulation": "Our own mean-field rate equations, with 15 sites a nm² and nothing fitted to measurements, ran from the clean face for up to 100 cycles. Residues can go on building up for thousands, so even a growth that isn't marked as still changing may later fall, or stop. By-products never return, one with a metal, Si or B but no C or H leaves no faster than its vapour pressure in that functional allows (where it isn't also a reactant, and the calculated solids and 100 Pa of O2 can make it up; RPBE's is often many powers of ten above the others', and can give false etching), and the face keeps its structure. In a cycle, residues stay on top and block the face, and a solid that their chemical potentials favour is only noted. The precursor was also run by itself, on the steps that all its cycles on this face share, and once more with its metal's carbides, nitrides, oxides and phosphides free to grow and one atomic layer of the film within reach. Any carbon of its own can also become graphite, with no barrier, in a third such run, and in no other. In those three its own O, and its N except on a nitride, are crowded as its other fragments are. No other solid has a surface of its own, so the model can miss the growth of an oxide that ends a real window. The cycles ended sooner only where they repeated exactly, or were very slow to integrate. Any others are marked as still changing if their deposit varied by over 5% plus 0.005 atoms a nm² in the last 30, unless they swing. A swing's mean can depend on the time steps. The metal and each calculated compound of the film's two elements can grow, with no barrier to nucleation or to mixing, though a bare metal atom reaches a compound only through its pure solid, and one atomic layer of the earlier film can react in each cycle, or in the whole of a reactant's run by itself. Many windows rest on that depth. Bare foreign adatoms that are under 1e-20 a site name no solid, unless the face also holds islands of them, or bare carbon chains.", "crowding": "A fragment's binding weakens as in DFT's layers of it, or of one with the same two or more atoms other than H, and steeply beyond the densest, which a small cell can make too sharp for a large ligand. Any other, and NH3, is raised by the layer's spreading pressure times its van der Waals footprint, and if it's volatile by at most its binding. Any attraction in DFT's layers is left out, unless single atoms gather into islands. A gas with a calculated vapour pressure counts as volatile above 1e-4 Pa, a sharp switch that can itself start or stop the growth. Only this cycle's own layers lend their curves, so another cycle on this face may crowd the same fragment differently. A molecule that may lie on top of the layer takes almost no room, so one that evaporates slowly can pile up past a layer. A metal complex's saddle is raised as its reactants are, and any other by the mean of its two sides. There are no hydrogen bonds between unlike species, so NH3 and H2O are hindered too much. In 5678 of our rev-vdW-DF2 calculations of a fragment or a saddle in a layer of another, made after this rule was chosen, the mean rise was 0.52 eV, and 0.80 eV by this rule, whose mean error was 0.50 eV (77% of the rises' mean size). 40% of those layers were of O, CO, Cl or F, and 75% on pure metals. A full layer can jam, since a step's products need their whole size in it, which can give a false lack of growth. Growth can be very sensitive to those sizes: making one residue 7% smaller cut one cycle's a hundredfold, and giving fragments that differ only in H their own sizes, in place of one, moved some onsets by over 200 K, in several functionals alike. The model also assumes that H crowds only H, that bare metal atoms crowd only each other, that a co-reactant's own O, N, halogen, Si, B, Al or Zn species crowd only each other (but for O beside a halide or oxide precursor), and that all the rest crowd each other. In DFT's layers those groups do crowd each other. The assumption stands in for a real layer's defects and for reactions on top of it, so the groups' amounts can add up to more than a real face holds. One further run has a single group. Where a layer was calculated in two cells, and its lone fragment binds more strongly in the wider one than in the narrower, that gain is left out, as is any smaller repulsion."}, "checks_against_measurements": ["This model missed our pass mark against published processes (70% of each outcome right, and temperatures within 50 K, better than guessing their median and 75% in order). So did an earlier version, whose cases guided its changes. It ran at its own doses, on flat faces, and is fitted to no case, but wasn't built blind to any. Growth counted, self-limited or not, at any temperature that the paper tried, unless one foreign solid stayed favoured. The figures are rev-vdW-DF2's. Its new cases are too few for a pass. Of 6 processes that grew the metal, it grew it in 3, but all of those are just old cases with one more dose. In 6 that grew an oxide or a nitride, it grew no metal, but nothing else either. For 7 precursors, its temperatures of decomposition were a mean 219 K from the published ones (42% of the absolute temperature; +162 K with its sign), or 120 K (23%; +40 K) if their carbon can become graphite, against 85 K for guessing their median. Many of the published ones are only upper bounds, and one is disputed. On the old cases, which are no test of the changes, it grew the metal in 19 of the 24 that did (RPBE in 4, and rev-vdW-DF2 in 2 if every adsorbate crowds every other), and wrongly in 3 of the 11 that didn't. It was off by 78 K (16%; +58 K) in 18 lowest reported temperatures of growth, against 47 K for guessing, and by 267 K (50%; +255 K) in 8 of decomposition, or 126 K (24%; +37 K) with graphite, against 86 K. Temperatures outside 50 to 650 °C count as those ends, and without graphite 9 of the 15 precursors didn't decompose below 650 °C. Most of the processes that grew the metal burn the ligands of Ru, Rh or Ir, and none confirms the model's growth from a chloride, or of a silicide or an aluminide.", "Against the tabulated enthalpies of 26 whole reactions of 12 precursors (halides, carbonyls and RuO₄), for each molecule of precursor, the mean absolute error was 1.57 eV (47% of the mean size) in rev-vdW-DF2, 1.59 (47%) in r²SCAN+rVV10, 1.94 (57%) in optB88-vdW and 1.76 (52%) in RPBE. Every one was too far uphill in every method, so the methods' spread doesn't show this error. VASP repeated three of them in all but RPBE, and was a further 0.05 to 0.36 eV uphill (2% to 13% of the error). In rev-vdW-DF2, 93 differences between them of over 0.3 eV (5.1 on average) were 15% off, and 95% had the right sign. So rev-vdW-DF2 missed our pass mark (0.5 eV and 15%). For 3 that burn two precursors' ligands, the mean absolute error was 5.53 eV (8.9% of the mean size) in rev-vdW-DF2, 4.46 (7.1%) in r²SCAN+rVV10, 5.67 (9.1%) in optB88-vdW and 4.88 (7.8%) in RPBE. So rev-vdW-DF2 missed our pass mark (the same).", "Against 15 barriers of small molecules on Ru, Rh, Ir and NiAl, derived from measurements (three are those of functionals that match molecular beams, one of them RPBE), the mean absolute error was 0.41 eV (46% of the mean size) in rev-vdW-DF2, 0.50 (55%) in r²SCAN+rVV10, 0.35 (39%) in optB88-vdW and 0.16 (18%) in RPBE. On average rev-vdW-DF2 put the 7 from the gas 0.56 eV (77%) too low, the 5 splittings on the surface 0.29 eV (31%) too low and the 3 recombinations 0.28 eV (22%) too high. In rev-vdW-DF2, 29 differences between them of over 0.2 eV (0.87 on average) were 58% off, and 86% had the right sign. So rev-vdW-DF2 missed our pass mark (0.2 eV and 25%, with differences under 50% off and 85% right in sign). RPBE met it. Trends between faces are barely tested. No measured case had a halogen, a precursor or a large ligand, or was on Mo or a silicide.", "Against 9 binding energies of H, O and small molecules on Ru, Rh and Ir, derived from measurements, the mean absolute error was 0.33 eV (29% of the mean size) in rev-vdW-DF2, 0.49 (43%) in r²SCAN+rVV10, 0.33 (29%) in optB88-vdW and 0.29 (25%) in RPBE. In rev-vdW-DF2, all of them were too strong. RPBE's error is mostly that of NH₃ and two alkanes, which it binds too weakly or not at all. In rev-vdW-DF2, 7 differences between them of over 0.2 eV (0.61 on average) were 25% off, and 100% had the right sign. So rev-vdW-DF2 missed our pass mark (0.2 eV and 25%, with differences under 50% off and 85% right in sign). Trends between faces are barely tested. No measured case had a halogen, a precursor or a large ligand, or was on Mo or a compound."], "this_network": {"fragments": 86, "steps": {"with a saddle": 115, "with no saddle on their lowest proposed path": 3, "with an estimated top": 1}, "layers": 15}, "how_steps_are_given": "Each functional's list is the reaction energy and the barrier (electronic, in eV), and log10 of the rate constant per second at 200, 300 and 400 °C. All are for the bare face, and count from reactants that lie apart, so crowding changes them. A rate is the constant times each reactant's coverage, and a landing's is for one site at its dose's pressure. The bonds and the prefactor are rev-vdW-DF2's, and the prefactor goes with the electronic barrier at 300 °C. The lists of fastest steps rank only scissions, chosen transfers and desorption, and not additions or most other reverse steps, which may be faster.", "cycle": {"simulation": "rev-vdW-DF2's at 400 °C", "outcome": "no growth of RhAl, with solid C favoured; the co-reactant by itself, from the clean face, goes on depositing its own metal", "route": "A closed route for one unit of film, which doesn't run at any useful rate. It's pieced together from the commonest steps in any of that simulation's cycles, with a preference for taking up a co-reactant and for ordinary by-products.", "net": {"reaction": "2 Al(CH3CH(CH2)CH3)3(g) + RhCp(CO)2(g) → RhAl(s) + AlCp(g) + 6 CH3C(CH2)CH3(g) + 2 CO(g) + 3 H2(g)", "electronic energy, and free energy at 200, 300 and 400 °C with each gas at 1 bar, in eV": {"rev-vdW-DF2": [4.08, -3.13, -4.42, -5.71], "r²SCAN+rVV10": [4.8, -2.41, -3.7, -4.99], "optB88-vdW": [4.18, -3.03, -4.32, -5.61], "RPBE": [2.7, -4.51, -5.81, -7.1]}, "agreement": "The functionals agree on the sign at 300 °C, where they differ by up to 2.11 eV, or 46% of its mean size.", "by_other_methods": {"about": "Enthalpy at 298 K, partly from measurement. The gases and the solid's free atoms are in each method, in Gaussians, with rev-vdW-DF2's vibrations. The atoms condense by their elements' measured enthalpies of sublimation (CRC Handbook, 2000), and a compound forms from its elements in rev-vdW-DF2. It has no spin–orbit coupling, whose lowering of a heavy atom would put deposition further downhill. No rate or simulation uses it. Against the tabulated enthalpies of 12 reductions of gaseous halides and oxides by H₂, the mean absolute error was 0.46 eV (20% of the mean size) in ωB97M-V, 0.55 (23%) in ωB97M(2) and 0.35 (15%) in CCSD(T). So ωB97M-V missed our pass mark (0.5 eV and 15%). On the 26 reactions by which the slabs' methods were checked, the mean absolute error was 0.72 eV (21% of the mean size) in ωB97M-V, 0.85 (25%) in ωB97M(2) and 0.32 (9.4%) in CCSD(T). On the 3 that burn ligands, the mean absolute error was 1.68 eV (2.7% of the mean size) in ωB97M-V, 1.68 (2.7%) in ωB97M(2) and 0.32 (2.1%) in CCSD(T) (on the 1 that gave a value). No scored case had Rh or Ir.", "enthalpy_at_25_°C_eV": {"CCSD(T)": 3.1, "ωB97M-V": 2.87, "ωB97M(2)": 3.58}}}, "doses": [{"dose": "RhCp(CO)2", "sum": "RhCp(CO)2(g) + 2 Al* → RhAl(s) + AlCp(g) + 2 CO(g)", "steps": [{"step": "RhCp(CO)2(g) → RhCp(CO)2*", "rev-vdW-DF2": [-2.64, 0.0, 3.7, 3.7, 3.7], "r²SCAN+rVV10": [-2.98, 0.0, 3.7, 3.7, 3.7], "optB88-vdW": [-2.59, 0.0, 3.7, 3.7, 3.7], "RPBE": [-1.05, 0.0, 3.7, 3.7, 3.7]}, {"step": "RhCp(CO)2* → Rh(CO)2* + (Cp)*", "note": "Its lowest proposed path had no saddle. Any further barrier is the height of a pose on that path over the lowest one.", "rev-vdW-DF2": [-0.41, 0.0, 13.0, 13.1, 13.1], "r²SCAN+rVV10": [-0.38, 0.0, 13.0, 13.1, 13.1], "optB88-vdW": [-0.38, 0.0, 13.0, 13.1, 13.1], "RPBE": [-0.19, 0.22, 12.1, 12.5, 12.8], "log10_prefactor": 13.1}, {"step": "Al* + (Cp)* → Al(Cp)*", "note": "Its top is the highest of several saddles.", "rev-vdW-DF2": [-0.65, 0.3, 9.6, 10.1, 10.5], "r²SCAN+rVV10": [-0.79, 0.31, 9.5, 10.0, 10.4], "optB88-vdW": [-0.75, 0.29, 9.8, 10.3, 10.6], "RPBE": [-1.34, 0.25, 10.2, 10.6, 10.9], "bonds_at_the_saddle": "Al–C 2.56 Å", "log10_prefactor": 12.8}, {"step": "Al(Cp)* → AlCp(g)", "rev-vdW-DF2": [3.1, 3.1, -15.8, -10.2, -6.4], "r²SCAN+rVV10": [3.6, 3.6, -21.1, -14.6, -10.1], "optB88-vdW": [3.04, 3.04, -15.2, -9.7, -5.9], "RPBE": [2.41, 2.41, -8.5, -4.2, -1.2], "log10_prefactor": 17.0}, {"step": "Rh(CO)2* → Rh(CO)* + CO*", "rev-vdW-DF2": [0.37, 0.65, 6.3, 7.5, 8.4], "r²SCAN+rVV10": [0.34, 0.61, 6.8, 8.0, 8.8], "optB88-vdW": [0.32, 0.63, 6.5, 7.7, 8.5], "RPBE": [0.16, 0.62, 6.7, 7.8, 8.6], "bonds_at_the_saddle": "Rh–C 2.63 Å", "log10_prefactor": 13.3}, {"step": "Rh(CO)* → Rh* + CO*", "rev-vdW-DF2": [0.17, 0.42, 8.1, 8.8, 9.4], "r²SCAN+rVV10": [0.16, 0.38, 8.6, 9.2, 9.7], "optB88-vdW": [0.18, 0.46, 7.7, 8.5, 9.1], "RPBE": [0.15, 0.56, 6.6, 7.6, 8.4], "bonds_at_the_saddle": "Rh–C 2.50 Å", "log10_prefactor": 12.6}, {"step": "CO* → CO(g)", "times": "2", "rev-vdW-DF2": [1.88, 1.88, -3.6, -0.3, 2.0], "r²SCAN+rVV10": [2.06, 2.06, -5.5, -1.9, 0.7], "optB88-vdW": [1.81, 1.81, -2.9, 0.3, 2.5], "RPBE": [1.52, 1.52, 0.2, 2.9, 4.7], "log10_prefactor": 16.3}, {"step": "Rh* → Rh(s)", "reaction_energy_eV": {"rev-vdW-DF2": -1.04, "r²SCAN+rVV10": -1.07, "optB88-vdW": -0.93, "RPBE": -0.76}}, {"step": "Rh(s) + Al* → RhAl(s)", "reaction_energy_eV": {"rev-vdW-DF2": -1.54, "r²SCAN+rVV10": -1.76, "optB88-vdW": -1.51, "RPBE": -1.76}}]}, {"dose": "Al(CH3CH(CH2)CH3)3", "sum": "2 Al(CH3CH(CH2)CH3)3(g) → 2 Al* + 6 CH3C(CH2)CH3(g) + 3 H2(g)", "steps": [{"step": "Al(CH3CH(CH2)CH3)3(g) → Al(CH3CH(CH2)CH3)3*", "times": "2", "rev-vdW-DF2": [-1.73, 0.0, 4.8, 4.7, 4.7], "r²SCAN+rVV10": [-2.06, 0.0, 4.8, 4.7, 4.7], "optB88-vdW": [-1.77, 0.0, 4.8, 4.7, 4.7], "RPBE": [0.54, 0.54, -6.9, -5.9, -5.1]}, {"step": "Al(CH3CH(CH2)CH3)3* → Al(CH3CH(CH2)CH3)2* + CH3CH(CH2)CH3*", "times": "2", "note": "Its lowest proposed path had no saddle. Any further barrier is the height of a pose on that path over the lowest one.", "rev-vdW-DF2": [-0.66, 0.0, 13.0, 13.1, 13.1], "r²SCAN+rVV10": [-0.63, 0.0, 13.0, 13.1, 13.1], "optB88-vdW": [-0.67, 0.0, 13.0, 13.1, 13.1], "RPBE": [-0.79, 0.0, 13.0, 13.1, 13.1], "log10_prefactor": 13.1}, {"step": "Al(CH3CH(CH2)CH3)2* → Al(CH3CH(CH2)CH3)* + CH3CH(CH2)CH3*", "times": "2", "rev-vdW-DF2": [0.01, 0.39, 8.2, 9.0, 9.5], "r²SCAN+rVV10": [0.01, 0.38, 8.4, 9.1, 9.6], "optB88-vdW": [0.12, 0.46, 7.5, 8.4, 9.0], "RPBE": [-0.33, 0.3, 9.2, 9.8, 10.2], "bonds_at_the_saddle": "Al–C 2.69 Å", "log10_prefactor": 12.4}, {"step": "Al(CH3CH(CH2)CH3)* → Al* + CH3CH(CH2)CH3*", "times": "2", "rev-vdW-DF2": [0.83, 1.38, -2.0, 0.5, 2.2], "r²SCAN+rVV10": [0.92, 1.47, -3.0, -0.3, 1.5], "optB88-vdW": [0.89, 1.41, -2.3, 0.2, 2.0], "RPBE": [1.3, 1.87, -7.1, -3.8, -1.4], "bonds_at_the_saddle": "Al–C 2.64 Å", "log10_prefactor": 12.6}, {"step": "CH3CH(CH2)CH3* → CH3C(CH2)CH3* + H*", "times": "6", "rev-vdW-DF2": [-0.41, 0.45, 8.9, 9.6, 10.0], "r²SCAN+rVV10": [-0.52, 0.41, 9.3, 9.9, 10.3], "optB88-vdW": [-0.32, 0.54, 7.9, 8.7, 9.3], "RPBE": [-0.17, 0.62, 7.1, 8.1, 8.8], "bonds_at_the_saddle": "C–H 1.39 Å", "log10_prefactor": 13.5}, {"step": "CH3C(CH2)CH3* → CH3C(CH2)CH3(g)", "times": "6", "rev-vdW-DF2": [0.93, 0.93, 8.1, 9.6, 10.7], "r²SCAN+rVV10": [1.1, 1.1, 6.3, 8.1, 9.5], "optB88-vdW": [0.89, 0.89, 8.5, 10.0, 11.0], "RPBE": [-0.1, 0.0, 13.0, 13.1, 13.1], "log10_prefactor": 17.8}, {"step": "2 H* → H2*", "times": "3", "rev-vdW-DF2": [0.47, 0.48, 7.8, 8.9, 9.7], "r²SCAN+rVV10": [0.49, 0.49, 7.6, 8.8, 9.6], "optB88-vdW": [0.45, 0.48, 8.0, 9.1, 9.9], "RPBE": [0.43, 0.45, 8.3, 9.3, 10.0], "bonds_at_the_saddle": "H–H 1.18 Å", "log10_prefactor": 13.2}, {"step": "H2* → H2(g)", "times": "3", "rev-vdW-DF2": [0.52, 0.52, 9.4, 10.3, 10.9], "r²SCAN+rVV10": [0.71, 0.71, 7.3, 8.5, 9.4], "optB88-vdW": [0.41, 0.41, 10.5, 11.2, 11.6], "RPBE": [0.3, 0.3, 11.7, 12.1, 12.5], "log10_prefactor": 14.8}]}]}, "competing_reactions": {"fastest_steps_of_each_reactant_and_ligand": {"RhCp(CO)2*": [{"step": "RhCp(CO)2* → Rh(CO)2* + (Cp)*", "values": "as above"}, {"step": "RhCp(CO)2* → RhCp(CO)* + CO*", "rev-vdW-DF2": [-0.67, 0.26, 10.2, 10.7, 11.0], "r²SCAN+rVV10": [-0.73, 0.23, 10.5, 10.9, 11.2], "optB88-vdW": [-0.7, 0.23, 10.4, 10.9, 11.2], "RPBE": [-0.8, 0.17, 11.1, 11.4, 11.7], "bonds_at_the_saddle": "Rh–C 3.04 Å", "log10_prefactor": 12.9}, {"step": "RhCp(CO)2* → Rh(cyclo[CCHCHCHCH])(CO)2* + H*", "rev-vdW-DF2": [-0.09, 0.75, 6.2, 7.4, 8.2], "r²SCAN+rVV10": [-0.18, 0.72, 6.5, 7.6, 8.4], "optB88-vdW": [0.01, 0.88, 4.8, 6.2, 7.2], "RPBE": [0.45, 1.03, 3.3, 4.9, 6.1], "bonds_at_the_saddle": "C–H 1.57 Å", "log10_prefactor": 13.9}, {"step": "RhCp(CO)2* → RhCp(CO)2(g)", "rev-vdW-DF2": [2.64, 2.64, -9.0, -4.2, -0.9], "r²SCAN+rVV10": [2.98, 2.98, -12.6, -7.2, -3.5], "optB88-vdW": [2.59, 2.59, -8.5, -3.8, -0.5], "RPBE": [1.05, 1.05, 7.9, 9.8, 11.0], "log10_prefactor": 19.0}], "Al(CH3CH(CH2)CH3)3*": [{"step": "Al(CH3CH(CH2)CH3)3* → Al(CH3CH(CH2)CH3)2* + CH3CH(CH2)CH3*", "values": "as above"}, {"step": "Al(CH3CH(CH2)CH3)3* → Al(CH3CH(CH2)CH3)3(g)", "rev-vdW-DF2": [1.73, 1.73, 0.5, 3.8, 6.0], "r²SCAN+rVV10": [2.06, 2.06, -3.0, 0.8, 3.5], "optB88-vdW": [1.77, 1.77, 0.0, 3.4, 5.7], "RPBE": [-0.54, 0.0, 13.0, 13.1, 13.1], "log10_prefactor": 18.9}], "(Cp)*": [{"step": "(Cp)* → cyclo[CCHCHCHCH]* + H*", "rev-vdW-DF2": [0.45, 0.97, 4.0, 5.6, 6.7], "r²SCAN+rVV10": [0.47, 0.98, 3.9, 5.5, 6.7], "optB88-vdW": [0.44, 1.0, 3.7, 5.3, 6.5], "RPBE": [0.54, 0.96, 4.2, 5.7, 6.9], "bonds_at_the_saddle": "C–H 1.75 Å", "log10_prefactor": 14.2}, {"step": "(Cp)* → CHCHCHCHCH*", "rev-vdW-DF2": [0.97, 1.66, -4.2, -1.2, 0.8], "r²SCAN+rVV10": [0.92, 1.71, -4.8, -1.7, 0.5], "optB88-vdW": [0.94, 1.7, -4.7, -1.6, 0.5], "RPBE": [1.18, 1.75, -5.2, -2.1, 0.1], "bonds_at_the_saddle": "C–C 2.14 Å", "log10_prefactor": 13.3}], "CO*": [{"step": "CO* → CO(g)", "values": "as above"}, {"step": "CO* → C* + O*", "rev-vdW-DF2": [1.41, 2.69, -16.0, -11.1, -7.7], "r²SCAN+rVV10": [1.41, 2.88, -17.9, -12.7, -9.0], "optB88-vdW": [1.26, 2.67, -15.8, -10.9, -7.5], "RPBE": [1.98, 3.08, -20.1, -14.5, -10.6], "bonds_at_the_saddle": "C–O 1.78 Å", "log10_prefactor": 12.6}], "CH3CH(CH2)CH3*": [{"step": "CH3CH(CH2)CH3* → CH3C(CH2)CH3* + H*", "values": "as above"}]}, "the_precursor_alone": {"about": "One dose and purge of the precursor on the clean face at 400 °C, in rev-vdW-DF2's simulation.", "gases_given_off_less_taken_up_per_nm2": {"CO(g)": 8.0, "H2(g)": 4.5, "RhCp(CO)2(g)": -4.0}, "left_on_each_nm2": {"cyclo[CCCHCHCH]*": 2.8, "CCHCHCC*": 1.1, "Rh*": 0.51}, "one_of_its_routes": "RhCp(CO)2(g) → Rh(s) + cyclo[CCCHCHCH]* + 2 CO(g) + H2(g)", "steps": [{"step": "RhCp(CO)2(g) → RhCp(CO)2*", "values": "as above"}, {"step": "RhCp(CO)2* → Rh(CO)2* + (Cp)*", "values": "as above"}, {"step": "(Cp)* → cyclo[CCHCHCHCH]* + H*", "values": "as above"}, {"step": "cyclo[CCHCHCHCH]* → cyclo[CCCHCHCH]* + H*", "rev-vdW-DF2": [-0.15, 0.58, 8.2, 9.1, 9.8], "r²SCAN+rVV10": [-0.29, 0.52, 8.9, 9.7, 10.3], "optB88-vdW": [-0.07, 0.65, 7.5, 8.5, 9.3], "RPBE": [-0.25, 0.49, 9.2, 10.0, 10.5], "bonds_at_the_saddle": "C–H 1.59 Å", "log10_prefactor": 14.2}, {"step": "Rh(CO)2* → Rh(CO)* + CO*", "values": "as above"}, {"step": "Rh(CO)* → Rh* + CO*", "values": "as above"}, {"step": "CO* → CO(g)", "times": "2", "values": "as above"}, {"step": "2 H* → H2*", "values": "as above"}, {"step": "H2* → H2(g)", "values": "as above"}, {"step": "Rh* → Rh(s)", "values": "as above"}]}, "by_thermodynamics": {"about": "Each reactant's most favourable overall reaction by itself or with the film, whatever its rate, among the calculated solids and this network's gases, by rev-vdW-DF2's free energy at 300 °C.", "RhCp(CO)2": {"reaction": "4/3 RhAl(s) + RhCp(CO)2(g) → 2/3 Al2O3(s) + 7/3 Rh(s) + 23/4 C(s) + 5/4 CH4(g)", "electronic energy, and free energy at 200, 300 and 400 °C with each gas at 1 bar, in eV": {"rev-vdW-DF2": [-7.49, -6.91, -6.79, -6.66], "r²SCAN+rVV10": [-7.96, -7.38, -7.26, -7.13], "optB88-vdW": [-7.91, -7.33, -7.21, -7.09], "RPBE": [-4.88, -4.3, -4.18, -4.06]}, "agreement": "The functionals agree on the sign at 300 °C, where they differ by up to 3.08 eV, or 48% of its mean size."}, "Al(CH3CH(CH2)CH3)3": {"reaction": "Al(CH3CH(CH2)CH3)3(g) → 1/4 Al4C3(s) + 9/2 C(s) + 27/4 CH4(g)", "electronic energy, and free energy at 200, 300 and 400 °C with each gas at 1 bar, in eV": {"rev-vdW-DF2": [-2.94, -6.81, -7.52, -8.21], "r²SCAN+rVV10": [-3.08, -6.95, -7.65, -8.34], "optB88-vdW": [-2.96, -6.83, -7.54, -8.23], "RPBE": [-3.07, -6.94, -7.64, -8.34]}, "agreement": "The functionals agree on the sign at 300 °C, where they differ by up to 0.13 eV, or 2% of its mean size."}}, "decomposition_in_the_gas": {"method": "Single points in Gaussian bases in our DFT code, on PBE0-D3(BJ) structures, for the single steps that a search with the learned potential OrbMol-v2 found likeliest. Saddles have transition-state theory's rates, and bonds that break without one a ceiling, from rejoining at every collision. The rates are for 10 Pa of the vapour in 100 Pa of N2, and are forward ones alone, so less is lost where the products rejoin. Surfaces, chains and routes of several steps aren't counted, and can be far faster. Against 5 measured rates of silanes' and aluminium alkyls' eliminations at high pressure, the rates were off by a mean factor of 18.1 in ωB97M-V, 19.8 in PBE0-D3(BJ) and 86.0 in r²SCAN-D4. As free-energy barriers, in ωB97M-V, 8 differences between them of over 0.2 eV (0.68 on average) were 29% off, and 100% had the right sign. So ωB97M-V missed our pass mark (tenfold, with differences under 50% off and 85% right in sign). No transition metal's rate was checked, nor the slowing at low pressure. These rates aren't in the simulation.", "RhCp(CO)2": {"fastest_at_400_°C": "RhCp(CO)2 → RhCp(CO) + CO", "log10 of a ceiling on the calculated channels' forward rate per second at 200, 300 and 400 °C": {"ωB97M-V": [-5.1, -1.1, 1.8], "PBE0-D3(BJ)": [-8.3, -3.7, -0.5], "r²SCAN-D4": [-9.8, -5.0, -1.6], "ωB97M(2)": [-7.9, -3.4, -0.2], "CCSD(T)": [-7.0, -2.6, 0.5]}}, "Al(CH3CH(CH2)CH3)3": {"fastest_at_400_°C": "Al(CH3CH(CH2)CH3)3 → AlH(CH3CH(CH2)CH3)2 + CH3C(CH2)CH3", "doubts": ["Some of these results are doubtful; see the notes after them."], "log10 of the calculated channels' forward rate per second at 200, 300 and 400 °C": {"ωB97M-V": [1.4, 3.6, 5.1], "PBE0-D3(BJ)": [2.2, 4.3, 5.7], "r²SCAN-D4": [3.6, 5.4, 6.4], "ωB97M(2)": [1.1, 3.3, 4.9], "CCSD(T)": [1.1, 3.3, 4.9]}, "notes_on_the_results": {"doubts": ["This molecule is one of the check's. At 140 °C and high pressure, ωB97M-V's rate for single molecules is 280 times too fast."]}}}}, "simulated_growth": {"about": "Simulated every 25 °C. Growth is the metal's atoms a nm² in the last cycle, and counts from 0.15. It's unlimited, as in chemical vapour deposition, if it's over 30 or if a dose of the precursor by itself still deposits over a quarter as much after 200 to 1,900 s of it, on the shared steps, which lack any traps or routes that this cycle's add. That deposit may then still be changing, by tenfold or more. What one reactant deposits otherwise is named at about that share, and etching is a net loss of the metal. Such rates assume an endless supply of gas. Self-limited growth needn't be saturated, since the cycle may clear the residues that stop a reactant by itself. A window is where growth is self-limited, the metal's share of the deposit is within 9 at.% of the film's, the precursor doesn't go on depositing with its residues, and no foreign solid is named. One is named only if it's favoured at the end of every dose (in unlimited growth, of the precursor's), among the elements and the incomplete set of compounds, nearly all binary, that were calculated. The face also has to hold over one atom a nm² of each of its foreign elements, even if only in whole ligands, so a solid may be favoured within a window too. Of several, the one that gains most for each of its atoms is named, though another may be more stable. Where the cycles swing, and no solid passes that test in all of them, one that passes it in over half of them is named. All four functionals put every checked deposition from a halide, a carbonyl or RuO4 too far uphill, by about half of its enthalpy's mean size, so a lack of growth, or etching, may be false even where they agree.", "doubt": "The precursor's carbon has no sink in the model's main runs, so any that stays shuts the face, and limits the growth by assumption. A lack of deposition by the precursor alone, or a window's upper end, is therefore no sign that it's stable. In the other limit, if its carbon can also become graphite with no barrier, which may be too easy, the precursor alone first goes on depositing at 475 °C in rev-vdW-DF2. Only bare C atoms and chains become graphite, so any other fragments can jam the face, and delay that by over 100 K. At 50 °C in optB88-vdW the cycles don't settle, but swing, and their mean is given. Such swings need the model's uniform layer, and may not be real.", "rev-vdW-DF2": {"outcomes": {"50 to 125 °C": "no growth of RhAl", "150 to 175 °C": "no growth of RhAl, with solid C favoured", "200 to 600 °C": "no growth of RhAl, with solid C favoured; the co-reactant by itself, from the clean face, goes on depositing its own metal", "625 °C": "the cycles deposit an excess of the co-reactant's metal, with solid C favoured; the co-reactant by itself, from the clean face, goes on depositing its own metal", "650 °C": "the cycles deposit an excess of the co-reactant's metal, off the film's composition, with solid C favoured; the co-reactant by itself, from the clean face, goes on depositing its own metal"}, "°C": [100, 150, 200, 250, 300, 350, 400], "Rh in a cycle": [0.015, 0, 0, 0, 0, 0, 0], "Al in a cycle": [0.015, 0, 0, 0, 0, 0, 0], "Rh from the precursor alone, with no sink for its carbon": [0.0053, 0.014, 0, 0, 0, 0, 0], "Rh from the precursor alone, if its residues can form solids, and its carbon graphite, with no barrier": [0.0053, 0.014, 0, 0, 0, 0, 0], "atoms from Al(CH3CH(CH2)CH3)3 alone, in one dose after a long exposure of the clean face": [0, 0, 0.36, 7.9, 93, 480, 1700], "still_changing_in_the_last_cycle": "100 °C", "C left in broken ligands by its first dose": [0.045, 2.4, 19, 20, 20, 20, 20], "at_400_°C_where_the_cycles_give_no_growth": {"left_on_each_nm2": {"Al*": 11, "Al(CH3CH(CH2)CH3)*": 3.2, "CCHCHCC*": 2.6, "C2*": 1.8}, "most_limiting_step": "CH3CH(CH2)CH3* → CH3C(CH2)CH3* + H*, in the dose and purge of Al(CH3CH(CH2)CH3)3. Its barrier on the bare face is 0.45 eV. Made ten times faster both ways, it raises the growth a few cycles later from 0.00015 to 0.00026, the most of 1 tried that pile up no residue. Over the last 20 of 200 more cycles the mean growth is 0.00033 with that haste, and 0.00014 without."}}, "r²SCAN+rVV10": {"outcomes": {"50 to 175 °C": "no growth of RhAl", "200 °C": "no growth of RhAl, with solid C favoured", "225 to 600 °C": "no growth of RhAl, with solid C favoured; the co-reactant by itself, from the clean face, goes on depositing its own metal", "625 to 650 °C": "the cycles deposit an excess of the co-reactant's metal, off the film's composition, with solid C favoured; the co-reactant by itself, from the clean face, goes on depositing its own metal"}, "°C": [100, 150, 200, 250, 300, 350, 400], "Rh in a cycle": [0, 0.017, 0.014, 0, 0, 0, 0], "Al in a cycle": [0, 0.017, 0.014, 0, 0, 0, 0], "Rh from the precursor alone, with no sink for its carbon": [0, 0.029, 0, 0, 0, 0, 0], "Rh from the precursor alone, if its residues can form solids, and its carbon graphite, with no barrier": [0, 0.029, 0, 0, 0, 0, 0], "atoms from Al(CH3CH(CH2)CH3)3 alone, in one dose after a long exposure of the clean face": [0, 0, 0, 1.0, 15, 97, 240], "still_changing_in_the_last_cycle": "150 and 200 to 225 °C", "where_the_film_loses_almost_only_Al,_which_can't_last": "475 °C", "earlier_cycles_that_did_grow_where_the_last_doesn't,_if_ten_or_more": {"150 °C": 14, "250 °C": 11}, "C left in broken ligands by its first dose": [0.5, 2.1, 14, 20, 20, 20, 20], "at_400_°C_where_the_cycles_give_no_growth": {"left_on_each_nm2": {"Al*": 16, "Al(Cp)*": 2.9, "CCHCHCC*": 2.2, "C2*": 1.7}, "most_limiting_step": "CHC* + H* → C2H2*, in the dose and purge of Al(CH3CH(CH2)CH3)3. Its barrier on the bare face is 1.11 eV. Made ten times faster both ways, it raises the growth a few cycles later from 0.0001 to 0.00062, the most of 21 tried that pile up no residue. Over the last 20 of 200 more cycles the mean growth is 0.00021 with that haste, and 3e-05 without."}}, "optB88-vdW": {"outcomes": {"50 °C": "no growth of RhAl", "75 °C": "self-limited growth, with solid Al2O3 favoured", "100 °C": "no growth of RhAl, with solid C favoured", "125 to 150 °C": "no growth of RhAl", "175 °C": "no growth of RhAl, with solid C favoured", "200 to 650 °C": "no growth of RhAl, with solid C favoured; the co-reactant by itself, from the clean face, goes on depositing its own metal"}, "°C": [100, 150, 200, 250, 300, 350, 400], "Rh in a cycle": [0, 0.015, 0, 0, 0, 0, 0], "Al in a cycle": [0, 0, 0, 0, 0, 0, 0], "Rh from the precursor alone, with no sink for its carbon": [0, 0.0097, 0.0089, 0, 0, 0, 0], "Rh from the precursor alone, if its residues can form solids, and its carbon graphite, with no barrier": [0, 0.0097, 0.0089, 0, 0, 0, 0], "atoms from Al(CH3CH(CH2)CH3)3 alone, in one dose after a long exposure of the clean face": [0, 0, 0.17, 3.9, 51, 300, 1100], "still_changing_in_the_last_cycle": "550 °C", "where_the_layer_swings_from_cycle_to_cycle_so_that_the_last_ones'_mean_is_given": "50 °C", "C left in broken ligands by its first dose": [0.0078, 0.15, 2.9, 19, 20, 20, 20], "at_50_°C_where_the_cycles_give_no_growth": {"left_on_each_nm2": {"RhCp(CO)*": 2.6, "Al(Cp)*": 2.2, "Al(CH3CH(CH2)CH3)*": 1.1, "Rh(Cp)*": 0.19}}}, "RPBE": {"outcomes": {"50 to 150 °C": "no growth of RhAl", "175 to 650 °C": "no growth of RhAl, with solid C favoured"}, "°C": [100, 150, 200, 250, 300, 350, 400], "Rh in a cycle": [0, 0, 0.01, 0.0079, 0, 0, 0], "Al in a cycle": [0, 0, 0, 0, 0, 0, 0], "Rh from the precursor alone, with no sink for its carbon": [0, 0, 0, 0.0091, 0, 0, 0], "Rh from the precursor alone, if its residues can form solids, and its carbon graphite, with no barrier": [0, 0, 0, 0.0091, 0, 0, 0.0072], "still_changing_in_the_last_cycle": "300 to 325 °C", "C left in broken ligands by its first dose": [0.0066, 0.12, 0.48, 1.8, 11, 15, 15], "at_400_°C_where_the_cycles_give_no_growth": {"left_on_each_nm2": {"CCHCHCC*": 2.6, "Rh*": 1.8, "cyclo[CCCHCHCH]*": 1.4}, "most_limiting_step": "The face is still slowly filling with C, of which the doses remove less than they bring."}}, "rev-vdW-DF2, if every adsorbate crowds every other": {"50 to 175 °C": "no growth of RhAl", "200 to 650 °C": "no growth of RhAl, with solid C favoured"}}, "one_simulated_cycle": {"about": "Cycle 100 of rev-vdW-DF2's simulation at 400 °C, on each nm². Only the largest amounts are given.", "doses": [{"dose": "RhCp(CO)2", "gases_given_off_less_taken_up": {}, "left_after_its_purge": {"Al*": 11, "Al(CH3CH(CH2)CH3)*": 3.2, "CCHCHCC*": 2.6, "C2*": 1.8, "cyclo[CCCHCHCH]*": 0.11}, "change_in_solids": {}}, {"dose": "Al(CH3CH(CH2)CH3)3", "gases_given_off_less_taken_up": {"CH3C(CH2)CH3(g)": 0.01}, "left_after_its_purge": {"Al*": 11, "Al(CH3CH(CH2)CH3)*": 3.2, "CCHCHCC*": 2.6, "C2*": 1.8, "cyclo[CCCHCHCH]*": 0.11}, "change_in_solids": {}}]}, "simulated_window_up_to_400_°C": {"rev-vdW-DF2": "none", "r²SCAN+rVV10": "none", "optB88-vdW": "none", "RPBE": "none", "agreement": "No functional has one.", "rev-vdW-DF2, if every adsorbate crowds every other": "none", "self-limited growth, without the window's other conditions": {"rev-vdW-DF2": "none", "r²SCAN+rVV10": "none", "optB88-vdW": "75 °C", "RPBE": "none"}}}